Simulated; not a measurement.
{"formula": "YAlO3", "space_group": "Pnma", "property": "point defect", "of": {"defect": "interstitial O"}, "method": {"name": "r²SCAN supercell at one k-point, searched from several starting structures in PBEsol, corrected for its size, and set against HSE06's band edges", "program": "VASP 6.6.1, with our DFT code for the band edges and the permittivity, and pydefect 0.10.1 for the correction"}, "notes": ["Charges from +2 to −2 were calculated, in a supercell of 80 atoms whose images lie 10.4 Å apart. There, at one mean-value k-point, away from Γ, VASP relaxed 32 defect structures with PBEsol, and then, with r²SCAN, the best at each charge that the defect held. A relaxation stops, often at its first step in the second functional, once it is predicted to gain under 4 meV more in the first or 8 meV in the second, and that gain is counted. One that runs out of steps may have up to 50 meV left. The size correction (after Kumagai and Oba) uses a static permittivity of 16.2 to 17.6 by axis.", "The remaining notes are on the crystal's structure and ground state.", "The gap in r²SCAN is typically 20 to 30% too narrow, by our tests."], "caution": "Some of these results are doubtful; see the notes after them.", "structure": {"cell": {"a": 5.326, "b": 7.378, "c": 5.18}, "sites": [["Y", "4c", 0.0528, 0.25, 0.4879], ["Al", "4a", 0, 0, 0], ["O", "4c", 0.4783, 0.25, 0.584], ["O", "8d", 0.2066, 0.5443, 0.7063]], "relaxed_in": "r²SCAN", "starting_structure": "a calculated one from the Materials Project"}, "values": {"host_band_gap_eV": 7.36, "stable_charges": [1, 0, -2], "further_charges_may_be_stable": true, "transition_levels": [{"charges": "+1/0", "above_valence_band_eV": 1.12, "below_conduction_band_eV": 6.24}, {"charges": "0/-2", "above_valence_band_eV": 3.88, "below_conduction_band_eV": 3.48}], "formation_energy_with_fermi_level_at_valence_band_top_eV": {"+1": 2.74, "0": 3.86, "-2": 11.61}, "formation_energy_with_fermi_level_in_mid_gap_eV": 3.86, "growth_for_these_energies": {"favours_the_defect": "most", "chemical_potentials_from_elements_at_0_K_eV": {"O": -1.1}, "in_equilibrium_with": ["O₂ gas at 1000 K and 1 bar"]}, "opposite_growth": {"chemical_potentials_from_elements_at_0_K_eV": {"O": -5.55}, "in_equilibrium_with": ["solid Y₂O₃ from the Materials Project", "solid YAl₂ from the Materials Project"], "adds_to_formation_energy_eV": 4.45}, "unpaired_electrons": {"+1": 1, "0": 0, "-2": 0}}, "ground_state": {"method": "r²SCAN", "program": "our DFT code", "energy_above_hull_meV_per_atom": 0, "magnetic_order": "none"}, "notes_on_the_results": {"notes": ["Aligned by the mean electrostatic potential, HSE06's valence-band top lies 0.82 eV below r²SCAN's, and its conduction-band bottom 0.28 eV above r²SCAN's, whose gap is 6.27 eV with the supercell's settings. Unless it is said below, a deep level stays put while those edges move, so its depth changes by that edge's shift.", "With r²SCAN, VASP also ran the states that are stable or nearly so in a larger supercell, of 200 atoms whose images lie 13.8 Å apart, but at a charge of +2, a filled level lies too near an empty one there to be sure that it holds its electrons. So they all keep the first cell's energies, of which that state's is less sure than usual.", "The level (0/−2) takes more than one electron at once (negative U), and there the charge −1 lies 0.17 eV higher with its hole self-trapped (and its self-interaction taken out).", "At a charge of −2, it has 2 Al at 1.88 to 1.94 Å, 2 Y at 2.07 to 2.16 Å and 3 O at 2.14 to 2.22 Å, and one O atom has moved 0.8 Å away from it. At a charge of 0, it has 1 O at 1.47 Å, and one O atom has moved 0.8 Å away from it. At a charge of +1, with one unpaired electron and 72% of the atoms' spin on four O, it has 1 O at 1.36 Å. At a charge of +2, it has 1 O at 1.35 Å.", "From its element at 0 K, whatever else that would form, it costs 1.10 eV less.", "The following capture's numbers are only for information, and aren't settled, since one of its two states is never stable. At a charge of −1 the defect can capture an electron from the conduction-band bottom, which frees 3.65 eV. The atoms then move, by 4.5 amu^½ Å in mass-weighted distance, and give 1.78 eV to phonons, so the emission peaks at 1.87 eV. Of that relaxation, 0.46 eV is the correction for the cell's size, mostly for the ions' polarisation beyond it. The motion and its forces are only those within the cell. By the forces that set off that motion, the phonons' mean energy is 75 meV, and so the Huang–Rhys factor is 24. That makes the band 0.86 eV wide at half its height in the cold, and 0.91 eV at 300 K. The two states' parabolas cross 0.49 eV up, which is the classical barrier to capture without light. Any error in HSE06's gap passes into these energies. This capture is at the level (−1/−2), 3.71 eV above the valence-band top and 3.65 eV below the conduction-band bottom. That isn't among the levels above, since the state at a charge of −1 misses being stable by 0.17 eV where it comes nearest. In that state the hole traps itself. It is shared by two O, which close from 2.14 to 1.93 Å and hold 39% and 33% of its orbital.", "At a charge of +2, but for the move of the valence-band top to HSE06's, holes are bound hardly more deeply than in the perfect crystal, if at all, and may lie on the host. So that charge isn't counted. Whether a charge more positive than +1 is stable isn't known, since that turns on an energy that this method can't give.", "These numbers aren't settled, and are only for information. With the Fermi level at the valence-band top, the formation energy came out at 2.25 eV at a charge of +2. Counted from the valence-band top, the runs put the level (+2/+1) at 0.49 eV.", "With the Fermi level at the valence-band top, the formation energy is 7.91 eV at a charge of −1. By these runs that charge is never stable.", "O₂ is taken as no richer than at 1000 K and 1 bar, and all else is at 0 K. With the Fermi level less than 1.55 eV below the conduction-band bottom its energy is below zero, so it would form until it had pushed the Fermi level back.", "Each charge's spin was chosen at a k-point that splits degenerate levels, and in PBEsol unless another came close there, so a higher one may be the true one. Only its likeliest places were calculated, so a lower one may have been missed. Only the nearest neighbours are listed, so longer bonds may be left out. HSE06 often makes so wide a gap too narrow, by a few tenths of an eV or, in the widest, by over 2 eV, so levels may lie further from one edge or both than is given, and one just inside the true gap may be missed. The edges' error also passes into the formation energies of charged states, and of those with a shallow or localised carrier."], "on_the_method": {"known_error": "This sort of defect wasn't checked systematically, but donors' levels deeper than 0.1 eV were 0.4 eV from measured ones on average, and anion vacancies' 0.6 eV; formation energies were 0.5 eV off for Schottky and Frenkel pairs, nearly all in halides, and a like calculation of neutral oxygen vacancies was 0.8 eV off."}}, "run_times": {"this_property": ["Our DFT code, r²SCAN single point (20 atoms, 54 k-points): 7 s on 4 vCPUs (Intel Xeon 6975P-C).", "Our DFT code, HSE06 single point with band energies (20 atoms, 24 k-points, bands at 6 k-points): 25 s on 16 vCPUs (Intel Xeon 6975P-C).", "Our DFT code, r²SCAN single point with band energies (20 atoms, 96 k-points, bands at 4 k-points): 18 s on 4 vCPUs (Intel Xeon Platinum 8488C).", "Our DFT code, r²SCAN DFPT Γ-point phonons, permittivity and Born charges with their ground state (20 atoms, 54 k-points, further k-points of its own for the field's response): 4 s on one H100 GPU.", "pydefect, finite-size charge corrections, 41 runs: 2 to 3 s each on 4 vCPUs (AMD EPYC), summing to 99 s.", "Its runs, timed or not, include those on the perfect crystal, and any on an element, but not those behind its hull of competing phases."]}}